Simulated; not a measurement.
{"formula": "MgV8O20", "space_group": "Pm", "property": "magnetic moments under pressure", "method": {"name": "r²SCAN+U+rVV10 (U = 1 eV on V), from cells of slightly less and more volume with the shape and atoms relaxed, at 0 K", "program": "dft", "known_error": "In our tests of r²SCAN on three strongly magnetic metals, the net moment's fall with pressure was within 12% of the measured one in two of them, but three times too small in YFe₂, and in 29 crystals whose d ln m/d ln V was 1 or more, another meta-GGA found no magnetic order in half, and typically differed by a factor of two in the rest."}, "notes": ["Its molecules, chains or layers are only weakly bound to one another, so the modulus, and any slope per GPa, is rough.", "The remaining notes are on the crystal's structure and ground state.", "r²SCAN+U+rVV10 can choose the wrong magnetic order, or give one to a crystal that really has none.", "A U can give moments to a compound with one d electron that really has none, as it does the metal SrVO₃, and VO₂, whose ions really pair."], "caution": "The crystal's structure or ground state is in some doubt; see the notes after the results.", "structure": {"cell": {"a": 9.811, "b": 3.564, "c": 10.162, "beta": 89.81}, "sites": [["Mg", "1a", -0.0003, 0, 0.0032], ["V", "1a", 0.0807, 0, 0.3972], ["V", "1a", 0.272, 0, 0.7559], ["V", "1a", 0.5815, 0, 0.6663], ["V", "1a", 0.7776, 0, 0.2873], ["V", "1b", 0.0189, 0.5, 0.7592], ["V", "1b", 0.2131, 0.5, 0.1915], ["V", "1b", 0.5223, 0.5, 0.2603], ["V", "1b", 0.7178, 0.5, 0.8741], ["O", "1a", 0.0733, 0, 0.8171], ["O", "1a", 0.1445, 0, 0.5403], ["O", "1a", 0.2166, 0, 0.2552], ["O", "1a", 0.3526, 0, 0.8894], ["O", "1a", 0.4058, 0, 0.6348], ["O", "1a", 0.5857, 0, 0.2395], ["O", "1a", 0.6537, 0, 0.5278], ["O", "1a", 0.716, 0, 0.8148], ["O", "1a", 0.872, 0, 0.1551], ["O", "1a", 0.9005, 0, 0.4138], ["O", "1b", 0.0867, 0.5, 0.3418], ["O", "1b", 0.1113, 0.5, 0.0584], ["O", "1b", 0.2198, 0.5, 0.7297], ["O", "1b", 0.3925, 0.5, 0.1448], ["O", "1b", 0.441, 0.5, 0.3945], ["O", "1b", 0.5867, 0.5, 0.7277], ["O", "1b", 0.6436, 0.5, 0.0118], ["O", "1b", 0.7287, 0.5, 0.3062], ["O", "1b", 0.8964, 0.5, 0.9117], ["O", "1b", 0.9158, 0.5, 0.6401]], "relaxed_in": "r²SCAN+U+rVV10 (U = 1 eV on V)", "starting_structure": "a calculated one from the Materials Project"}, "values": {"log_moment_slope_with_log_volume": 0.26, "hydrostatic_bulk_modulus_GPa": 47.9}, "ground_state": {"method": "r²SCAN+U+rVV10", "program": "dft", "energy_above_hull_meV_per_atom": 48, "magnetic_order": "ferromagnetic", "kind_of_order_is_decided_in_this_method": false}, "notes_on_the_results": {"notes": ["With 2% less and more volume (steps of 0.02 in ln V), and the shape and atoms relaxed, in the same magnetic order, the pressure changes by +1.06 and −0.86 GPa, which is a bulk modulus of 47.9 GPa. Each 1% of volume changes a by 0.22%, b by 0.06% and c by 0.71%, and the angles too.", "The integral of the spin density's size, which is 0.10 μB per atom, changes by −0.71% when squeezed and by +0.32% when stretched, so d ln m/d ln V is 0.26. The net moment doesn't change.", "The remaining notes are on the crystal's structure and ground state.", "The magnetic order is undecided, since the lowest states are too close to rank with confidence.", "The ground state's Fermi level lies about 0.6 eV above a gap of about 1.5 eV, with 2 electrons between them for every 29 atoms.", "The crystal comes out as a metal with its U, which suits insulators: a U favours moments, and an order of charges or orbitals that would open a gap can be missed."]}, "run_times": {"this_property": ["r²SCAN+U+rVV10 relaxation in a fixed cell, 7 runs (29 atoms, 264 k-points, spin-polarised): from 99 s (1 step) to 11 min (10 steps) on 16 vCPUs (AMD EPYC), summing to 59 min."]}}